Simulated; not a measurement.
{"material": "amorphous SiO₂/largely crystalline HfO₂ with an oxide layer of 75% Be and 25% Mg", "family": "dipole layers between amorphous silica and largely crystalline hafnia", "design": {"dopant": "Be", "codopant": "Mg", "share": 25}, "added_cations_1e14_per_cm2": {"Be": 5.44, "Mg": 1.81}, "method": "Learned potentials made this structure. NEP89 quenched the two films, and PET-MAD relaxed them, and then, with every mass set to 25 u, melted the middle of the stack at 5000 K, held it at 3200 K for 4.5 ps, cooled it to 1400 K in 9 ps and then to 100 K, and relaxed it. r²SCAN at 500 eV (PAW, Γ point, dipole correction) then relaxed it for up to 12 steps, towards 0.12 eV/Å. Atoms tagged 0 stayed where the potentials put them, and those tagged 2 moved as one body. The undoped stacks' and crystalline oxides' values were calculated beforehand in the DFT code, with the same PAW files. A threshold shift is the vacuum step of a blank, which is the same stack with a layer of HfO₂, less this stack's.", "check_against_measurements": "This method missed its check: for six elements, differences between mean shifts were 0.32 V off, where 0.25 was allowed and predicting no change gives 0.44. That supports a large change's direction, and not its size. The other quantities are unchecked. No measured shift was compared for Be.", "limits": "There is no silicon channel, gate metal or fixed charge, and the layer was put at the interface by hand. The potentials have no explicit long-range electrostatics. PET-MAD's energies favour large dipoles more than r²SCAN's do, so it probably exaggerates differences between layers. The slab's free faces can set its gap. The melt's height is fixed by an assumed volume for each oxide, which the added thickness mostly repeats.", "note": "This is one small glass. Its step scatters from glass to glass by 0.6 to 1.2 V, depending on the layer, so only the mean of many is a prediction. A state's shares are as the DFT code divides it among the atoms, and another division would give other shares.", "zero_of_the_shifts": "The blank only adds HfO₂ to HfO₂, which should shift nothing, yet its vacuum step lies 0.26 ± 0.05 V from that of the stack with no layer, for an unknown cause. So the zero of these shifts is unsure by about that much, and those from the blank were mostly more negative than the measured ones.", "threshold_shift_of_all_cells_V": {"mean": 0.016, "standard_error": 0.08, "cells": 127, "mean_from_the_stack_with_no_layer": 0.277}, "r2SCAN": {"vacuum_step_hafnia_less_silica_eV": -0.71, "slab_gap_eV": 4.045, "highest_filled_state_shares": {"O": 0.93, "Si": 0.01, "Hf": 0.02, "Be": 0.02, "Mg": 0.01}, "lowest_empty_state_shares": {"O": 0.4, "Si": 0.0, "Hf": 0.6, "Be": 0.0, "Mg": 0.0}, "threshold_shift_V": -0.791, "largest_force_left_eV_per_angstrom": 0.118, "dopants": {"Be": {"effective_coordination_number": 2.75, "oxygen_bond_angstrom": 1.528, "share_of_its_oxygens_on_Si": 0.73, "share_of_its_oxygens_on_Hf": 0.33}, "Mg": {"effective_coordination_number": 4.6, "oxygen_bond_angstrom": 2.057, "share_of_its_oxygens_on_Si": 0.5, "share_of_its_oxygens_on_Hf": 0.7}}, "Si_O_Si_bridges": 39, "oxygens_on_one_Si": 18, "O_O_bonds": 0}, "structure_from_the_learned_potentials": {"cell_angstrom": [10.5, 10.5, 28.0], "elements": "O Si O O O O Si O O O Si O O O Si O O Si O Si O Si O O O Si O Si Si O Si Si O O O O Si O O O O O Si O O O O O Si Si Si Si O O O O O O O O Si O O Si Si Si O O Si O Si O O Hf O Hf Hf Hf Hf O Hf O Hf Hf O O Hf O Hf O Hf O Hf O O Hf O O O Hf O Hf O O O O O O O O O O Hf O O O O O O O O O O O Hf Hf Hf O Hf O O Hf O O O O Hf O Hf O Hf O O O O Be Be O Mg Be Mg Be O O O O Be Be O O", "tags": "0101000010011010010001010111010000100011110111101101010110111110100100111122112212211212121122221111122122211221212221111222122111121211122221211111111111111111", "positions_angstrom": [[2.121, 7.28, 5.417], [6.685, 8.784, 10.091], [10.264, 1.556, 8.152], [5.092, 5.703, 15.092], [2.691, 8.242, 7.906], [8.355, 8.876, 6.972], [4.831, 10.38, 6.301], [0.05, 10.174, 6.191], [9.628, 2.079, 16.459], [6.27, 8.581, 8.539], [0.687, 0.964, 6.928], [9.565, 10.484, 12.493], [2.013, 1.909, 12.938], [10.127, 7.461, 5.788], [2.138, 7.835, 11.565], [0.096, 8.623, 8.204], [5.405, 4.219, 6.567], [5.452, 4.581, 10.08], [1.073, 3.748, 7.757], [0.381, 2.865, 8.911], [3.674, 9.359, 5.722], [8.329, 3.359, 10.547], [3.021, 3.514, 5.894], [5.469, 5.464, 11.536], [0.8, 4.905, 5.433], [6.247, 6.793, 14.622], [3.23, 6.647, 11.616], [9.592, 3.43, 15.497], [0.868, 6.426, 6.001], [7.018, 7.438, 10.863], [1.425, 3.586, 6.182], [3.498, 0.993, 8.523], [4.831, 1.484, 5.827], [4.603, 10.494, 7.893], [7.968, 9.794, 10.266], [6.742, 6.724, 6.81], [9.913, 8.779, 6.742], [4.023, 2.496, 8.125], [3.371, 0.735, 10.093], [6.368, 2.668, 13.257], [1.284, 2.553, 10.194], [8.347, 4.127, 12.021], [6.857, 8.356, 7.054], [6.995, 0.27, 12.386], [2.872, 9.335, 11.771], [9.525, 3.695, 9.511], [6.801, 3.694, 9.98], [1.055, 6.288, 7.619], [0.059, 7.26, 13.894], [3.802, 5.155, 11.839], [1.317, 7.613, 8.509], [9.578, 10.097, 14.136], [0.813, 2.128, 5.778], [0.539, 0.04, 14.766], [2.126, 0.716, 7.671], [5.289, 9.402, 10.679], [4.521, 0.825, 12.355], [6.137, 9.443, 6.058], [8.491, 1.797, 10.903], [1.434, 7.6, 10.122], [4.095, 10.29, 11.199], [3.179, 4.511, 13.125], [1.154, 7.919, 12.815], [5.452, 5.758, 7.18], [8.317, 0.299, 11.495], [3.242, 7.932, 6.389], [4.287, 6.706, 6.573], [3.936, 4.092, 10.548], [4.372, 2.923, 6.582], [5.309, 5.519, 8.787], [5.906, 1.114, 13.202], [9.508, 8.479, 14.194], [4.278, 2.118, 18.076], [8.092, 5.924, 17.349], [2.598, 3.368, 20.562], [4.348, 4.782, 21.048], [4.15, 5.73, 17.031], [9.678, 3.186, 18.466], [4.348, 10.03, 21.061], [6.103, 5.894, 20.767], [6.087, 8.796, 18.474], [9.597, 3.364, 20.566], [0.848, 4.78, 21.048], [2.783, 8.621, 18.423], [5.75, 0.37, 14.606], [2.598, 0.642, 20.765], [9.462, 8.633, 18.494], [4.347, 8.656, 22.533], [0.878, 0.502, 16.879], [7.844, 3.407, 22.52], [4.322, 0.977, 16.182], [4.685, 7.482, 17.863], [9.599, 2.114, 22.15], [2.597, 8.616, 20.578], [4.345, 3.41, 22.519], [0.849, 10.028, 21.061], [2.229, 1.875, 16.156], [7.67, 7.427, 18.56], [0.849, 4.396, 18.917], [2.411, 3.261, 14.556], [7.34, 6.887, 15.8], [7.85, 4.78, 21.051], [0.848, 6.214, 22.579], [7.833, 9.917, 18.917], [4.349, 0.971, 22.578], [6.095, 3.37, 20.564], [6.096, 8.618, 20.578], [2.748, 4.358, 16.529], [7.98, 4.569, 18.943], [0.849, 0.97, 22.58], [0.851, 3.409, 22.518], [9.56, 10.006, 17.055], [2.599, 7.361, 22.157], [4.178, 4.627, 18.804], [7.854, 6.214, 22.581], [9.598, 0.637, 20.77], [6.1, 0.642, 20.767], [9.977, 6.984, 17.479], [9.458, 4.468, 16.773], [6.173, 4.732, 17.103], [0.863, 9.439, 18.852], [9.6, 5.892, 20.763], [9.596, 8.614, 20.576], [4.348, 6.215, 22.577], [6.116, 3.142, 18.345], [7.847, 10.028, 21.063], [6.099, 2.118, 22.148], [9.831, 6.073, 13.128], [2.508, 3.236, 18.259], [7.904, 2.051, 18.451], [8.225, 3.676, 14.632], [2.599, 2.119, 22.147], [6.33, 2.145, 16.501], [2.597, 5.894, 20.763], [2.277, 6.933, 17.414], [4.282, 2.588, 14.951], [7.787, 0.679, 16.807], [7.849, 0.969, 22.583], [9.6, 7.36, 22.157], [0.849, 8.656, 22.533], [6.1, 7.363, 22.159], [4.381, 9.745, 19.055], [7.844, 8.654, 22.534], [2.662, 10.107, 17.145], [0.853, 1.883, 18.418], [7.75, 3.296, 13.228], [1.782, 2.235, 11.525], [0.426, 3.595, 14.67], [2.158, 10.488, 13.633], [8.518, 5.506, 12.909], [5.968, 3.636, 15.174], [4.963, 9.478, 14.508], [8.372, 0.346, 14.881], [7.103, 6.176, 13.305], [5.559, 8.143, 14.142], [6.04, 10.087, 16.954], [0.873, 6.782, 16.687], [6.496, 6.585, 11.931], [0.847, 6.806, 15.192], [3.573, 10.014, 14.827]]}, "structure_after_r2SCAN": {"cell_angstrom": [10.5, 10.5, 28.0], "elements": "O Si O O O O Si O O O Si O O O Si O O Si O Si O Si O O O Si O Si Si O Si Si O O O O Si O O O O O Si O O O O O Si Si Si Si O O O O O O O O Si O O Si Si Si O O Si O Si O O Hf O Hf Hf Hf Hf O Hf O Hf Hf O O Hf O Hf O Hf O Hf O O Hf O O O Hf O Hf O O O O O O O O O O Hf O O O O O O O O O O O Hf Hf Hf O Hf O O Hf O O O O Hf O Hf O Hf O O O O Be Be O Mg Be Mg Be O O O O Be Be O O", "tags": "0101000010011010010001010111010000100011110111101101010110111110100100111122112212211212121122221111122122211221212221111222122111121211122221211111111111111111", "positions_angstrom": [[2.121, 7.28, 5.417], [6.725, 8.698, 10.082], [10.264, 1.556, 8.152], [5.133, 5.44, 14.927], [2.691, 8.242, 7.906], [8.355, 8.876, 6.972], [4.831, 10.38, 6.301], [0.05, 10.174, 6.191], [9.698, 1.785, 16.327], [6.27, 8.581, 8.539], [0.687, 0.964, 6.928], [9.637, 10.39, 12.363], [2.041, 1.565, 12.832], [10.127, 7.461, 5.788], [2.177, 7.721, 11.527], [0.096, 8.623, 8.204], [5.405, 4.219, 6.567], [5.471, 4.543, 10.053], [1.073, 3.748, 7.757], [0.381, 2.865, 8.911], [3.674, 9.359, 5.722], [8.337, 3.266, 10.462], [3.021, 3.514, 5.894], [5.455, 5.395, 11.531], [0.8, 4.905, 5.433], [6.288, 6.541, 14.506], [3.161, 6.459, 11.644], [9.654, 3.135, 15.366], [0.868, 6.426, 6.001], [7.021, 7.339, 10.845], [1.425, 3.586, 6.182], [3.498, 0.993, 8.523], [4.831, 1.484, 5.827], [4.603, 10.494, 7.893], [8.048, 9.657, 10.18], [6.742, 6.724, 6.81], [9.913, 8.779, 6.742], [4.023, 2.496, 8.125], [3.348, 0.667, 10.075], [6.407, 2.512, 13.179], [1.29, 2.519, 10.176], [8.393, 3.965, 11.952], [6.857, 8.356, 7.054], [7.069, 0.187, 12.248], [2.951, 9.19, 11.666], [9.53, 3.697, 9.462], [6.81, 3.642, 9.919], [1.055, 6.288, 7.619], [0.062, 7.136, 13.723], [3.803, 4.99, 11.821], [1.317, 7.613, 8.509], [9.595, 9.922, 13.985], [0.813, 2.128, 5.778], [0.56, -0.227, 14.647], [2.126, 0.716, 7.671], [5.34, 9.339, 10.654], [4.582, 0.765, 12.247], [6.137, 9.443, 6.058], [8.527, 1.688, 10.717], [1.441, 7.514, 10.107], [4.128, 10.212, 11.137], [3.202, 4.24, 13.057], [1.202, 7.94, 12.78], [5.452, 5.758, 7.18], [8.39, 0.208, 11.367], [3.242, 7.932, 6.389], [4.287, 6.706, 6.573], [3.974, 3.998, 10.486], [4.372, 2.923, 6.582], [5.309, 5.519, 8.787], [5.958, 0.958, 13.107], [9.45, 8.304, 13.988], [4.337, 1.759, 17.906], [8.119, 5.595, 17.188], [2.652, 2.996, 20.362], [4.402, 4.41, 20.848], [4.172, 5.391, 16.855], [9.743, 2.848, 18.287], [4.402, 9.657, 20.861], [6.156, 5.522, 20.567], [6.133, 8.428, 18.271], [9.651, 2.992, 20.366], [0.902, 4.407, 20.848], [2.842, 8.259, 18.226], [5.81, 0.07, 14.426], [2.652, 0.27, 20.565], [9.51, 8.29, 18.303], [4.401, 8.283, 22.333], [0.929, 0.141, 16.754], [7.898, 3.034, 22.32], [4.387, 0.614, 16.025], [4.708, 7.132, 17.686], [9.653, 1.741, 21.95], [2.651, 8.244, 20.378], [4.398, 3.038, 22.318], [0.903, 9.655, 20.861], [2.282, 1.546, 16.064], [7.729, 7.065, 18.428], [0.915, 4.039, 18.719], [2.461, 2.908, 14.432], [7.294, 6.71, 15.746], [7.904, 4.408, 20.851], [0.902, 5.842, 22.378], [7.867, 9.566, 18.702], [4.403, 0.599, 22.378], [6.149, 2.997, 20.364], [6.15, 8.245, 20.378], [2.785, 4.02, 16.345], [8.01, 4.221, 18.745], [0.903, 0.598, 22.379], [0.905, 3.036, 22.318], [9.597, 9.667, 16.862], [2.652, 6.989, 21.957], [4.242, 4.271, 18.606], [7.908, 5.841, 22.381], [9.652, 0.264, 20.57], [6.154, 0.27, 20.567], [10.013, 6.65, 17.301], [9.546, 4.179, 16.632], [6.222, 4.398, 16.903], [0.915, 9.098, 18.634], [9.653, 5.52, 20.563], [9.65, 8.241, 20.376], [4.402, 5.843, 22.377], [6.17, 2.809, 18.17], [7.901, 9.655, 20.863], [6.152, 1.746, 21.948], [9.931, 5.975, 12.83], [2.555, 2.853, 18.066], [7.957, 1.709, 18.298], [8.287, 3.435, 14.541], [2.653, 1.746, 21.947], [6.382, 1.812, 16.346], [2.651, 5.522, 20.562], [2.309, 6.584, 17.201], [4.335, 2.251, 14.815], [7.829, 0.353, 16.679], [7.902, 0.596, 22.383], [9.654, 6.988, 21.957], [0.902, 8.283, 22.333], [6.154, 6.991, 21.959], [4.438, 9.384, 18.852], [7.898, 8.282, 22.334], [2.723, 9.731, 16.936], [0.897, 1.516, 18.283], [7.782, 3.146, 13.145], [1.796, 2.001, 11.453], [0.473, 3.285, 14.511], [2.135, 10.112, 13.496], [8.611, 5.363, 12.742], [6.001, 3.346, 15.062], [5.021, 9.19, 14.257], [8.404, 0.17, 14.733], [7.218, 5.963, 13.231], [5.609, 7.841, 13.851], [6.077, 9.744, 16.761], [0.89, 6.459, 16.504], [6.492, 6.53, 11.957], [0.805, 6.619, 15.018], [3.631, 9.694, 14.611]]}, "run_times": ["melt and quench of 2 cells with the learned potential PET-MAD, 64 runs (160 atoms): 1,995 to 9,053 s each on 4 vCPUs (AMD EPYC, Intel Xeon).", "r²SCAN relaxation, 128 runs (160 atoms): 138 to 1,126 s each on 16 vCPUs (AMD EPYC, Intel Xeon).", "HSE06 single point, 4 runs (160 atoms): 583 to 738 s each on 16 vCPUs (Intel Xeon)."]}